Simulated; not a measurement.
{"formula": "AgAl4", "space_group": "I4/m", "property": "orbital make-up of the electronic states", "method": {"name": "r²SCAN, with Löwdin's projections of the states", "program": "our DFT code", "known_error": "In our tests on 61 crystals, our DFT code and VASP agreed within 0.05 eV on a centre and 1 point on a share nine times in ten, but another choice of orbitals often changes a share by 10 to 60% of itself, and typically moves a centre by 0.1 eV, or by 0.3 for an early metal's d and 0.7 for a metal's p."}, "notes": ["Our DFT code projects the states on free atoms' orbitals, made orthogonal by Löwdin's method, and our own script averages over energy, so counts and shares are approximate.", "A shell's centre is the mean energy of the middle 80% of its filled states, over all its element's atoms, and its marks are the means around their 10% and 90% points. Its count includes its share of the bonds, so a formally empty shell has one too.", "Energies are from the Fermi level, and states are counted down to −12 eV, or −17 for Al 3p. A shell may have gaps between its marks, so its centre is a mean and needn't be a level. Weight in a distant band can pull a mark far out, and the centre too.", "Densities of states are of both spins, and are converged to about 5%, except beside narrow peaks and in dips. Those at the Fermi level are averaged over about 0.1 eV, so beside a steep edge they take in its tail.", "The rest of the states lies in shells that aren't named, such as most elements' outer s, or in no orbital, as between the atoms. Most metals' empty p shells aren't projected on, so their neighbours' counts and shares take in part of that weight."], "caution": "The crystal's structure or ground state is in some doubt; see the notes after the results.", "values": {"filled_shells": {"Ag 4d": {"electrons_per_atom": 9.7, "centre_eV": -6.06, "lower_mark_eV": -7.0, "upper_mark_eV": -4.4}, "Al 3p": {"electrons_per_atom": 2.2, "centre_eV": -4.47, "lower_mark_eV": -8.7, "upper_mark_eV": -0.9}}, "states_at_the_fermi_level_per_eV_per_atom": 0.32, "mean_states_per_eV_per_atom_in_ranges_from_the_fermi_level": {"−1.5 to 0 eV": 0.33, "−0.3 to 0 eV": 0.31, "0 to 0.3 eV": 0.35, "0 to 1.5 eV": 0.37}, "shares_at_the_fermi_level_percent": {"Al 3p": 58, "Ag 4d": 5, "the rest": 38}, "states_at_the_fermi_level_per_eV_per_atom_of_its_element": {"Ag 4d": 0.073, "Al 3p": 0.23}}, "structure": {"cell": {"a": 6.377, "c": 4.028}, "sites": [["Ag", "2a", 0, 0, 0], ["Al", "8h", 0.1967, 0.3966, 0]], "relaxed_in": "r²SCAN", "starting_structure": "a calculated one from the Alexandria database"}, "ground_state": {"method": "r²SCAN", "program": "our DFT code", "energy_above_hull_meV_per_atom": 66, "magnetic_order": "none"}, "notes_on_the_results": {"notes": ["Within 1.5 eV of the Fermi level the density of states, per eV and atom and averaged over about 0.1 eV, is highest (0.41) at +0.75 eV. Within 1.5 eV of the Fermi level it is lowest (0.31) at −1.00 eV.", "The remaining notes are on the crystal's structure and ground state.", "Another structure of this formula, one from Alexandria in space group R-3m, lies 56 meV per atom below the crystal."]}, "run_times": {"this_property": ["Our DFT code, r²SCAN single point with density of states (5 atoms, 10×10×10 k-mesh, 19×19×19 k-mesh for the density of states): 9 s on 16 vCPUs (Intel Xeon)."]}}